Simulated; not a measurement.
{"formula": "TaFeB", "space_group": "I4/mcm", "property": "random alloy", "of": {"alloy": "(Ta1-xFex)2B", "x": 0.5}, "method": {"name": "r²SCAN on a special quasirandom cell of 60 atoms, at 0 K and without the entropy of mixing", "program": "The DFT code, and icet 4.0 for the arrangement", "known_error": "We have no test on such alloys, and in our tests on eight alloys of two metals, the mixing energy missed the measured or fitted one by 17 meV per atom on average, and by 48 in Cu–Au."}, "notes": ["In our tests on metals, r²SCAN made strong magnets' moments 14% too large on average, and gave moments to many that have no magnetic order, which can also shift a mixing energy.", "The formation energy is relative to bcc Ta, ferromagnetic bcc Fe and α-rhombohedral B.", "r²SCAN puts the magnetic metals Cr, Fe and Co too low in energy beside many of their compounds, so one that has been made can seem unstable, most of all where that element is among its competing phases. In our tests, the formation energies of CoSb, Co₂P, Zr₂Co, HfCo₂, FeGe, FeSi and Cr₃Si lay about 0.1 to 0.2 eV per atom above measured ones, but those of Pt's alloys with Cr or Fe (CrPt₃, FePt, FePt₃ and Fe₃Pt) lay about as far below."], "structure": {"cell": {"a": 5.456, "c": 4.673}, "sites": [[{"Ta": 0.5, "Fe": 0.5}, "8h", 0.169, 0.669, 0], ["B", "4a", 0, 0, 0.25]], "relaxed_in": "r²SCAN", "starting_structure": "one between the relaxed Ta2B and Fe2B, both begun in the structure of Ta2B, which is a measured one from the Crystallography Open Database"}, "values": {"mixing_energy_meV_per_atom": 166.1, "interaction_parameter_eV_per_shared_site": 0.996, "formation_energy_eV_per_atom": -0.249, "net_spin_moment_μB_per_atom": 0.73, "mean_sizes_of_spin_moments_in_atomic_spheres_μB": {"Ta": 0.06, "Fe": 2.38}, "density_g_per_cm3": 11.82, "volume_Å3_per_atom": 11.59, "volume_above_vegards_law_percent": 3.3}, "ground_state": {"method": "r²SCAN", "program": "dft", "energy_above_hull_meV_per_atom": 348}, "notes_on_the_results": {"notes": ["By a learned potential, Ta2B would distort in this structure and gain 6 meV per atom. Its energy and volume leave that out, while the alloy's cell was free to distort, so the mixing energy may be too low, and the departure from Vegard's law may be the distortion's.", "Among measured and predicted phases the hull is of Ta2FeB2 (P4/mbm) and Fe, and lies 182 meV per atom below the end members in this structure, from which the mixing energy is taken.", "The mixing energy takes the end members on the cell's own k-points, and would be 166.0 meV per atom with them on their usual meshes. In our tests on small cells of metals, the k-points left errors of up to 4 meV per atom in the mixing energy.", "The cell's spins were started in the ferromagnetic order that was found for Fe2B. No other start was tried, so a lower state may exist, and a real alloy's spins may be disordered. The mixing energy is taken from each end member's own lowest state, which for Ta2B has no moments.", "The structure is the supercell's average, in Ta2B's symmetry, and the atoms lie up to 0.46 Å from its sites. A learned potential took the relaxation's first steps, and DFT finished it.", "Another structure of this formula, one from the Materials Project in space group P-62m, lies 316 meV per atom below the crystal. That structure has a formation energy of −0.565 eV per atom and 11.0 Å³ per atom, and is listed with 9 atoms in its primitive cell. On its own mesh of k-points, that structure's gap is zero in r²SCAN. The Materials Project or the COD lists a sample in that space group."]}, "run_times": {"this_property": ["r²SCAN single point, 5 runs (6 atoms): from 9 s (5×5×5 k-mesh, spin-polarised) to 26 s (1,008 k-points) on 4 vCPUs, summing to 90 s.", "r²SCAN relaxation, 2 runs (6 atoms): 5 s (8×8×8 k-mesh, 5 steps) and 10 s (1,008 k-points, 4 steps) on 16 vCPUs (Intel Xeon).", "r²SCAN single point with band energies (6 atoms, 8×8×8 k-mesh, bands at 248 k-points): 7 s on 16 vCPUs (Intel Xeon).", "r²SCAN single point with density of states (6 atoms, 6×6×6 k-mesh, 12×12×12 k-mesh for the density of states): 18 s on 4 vCPUs (Intel Xeon).", "r²SCAN+SOC single point with density of states (6 atoms, 6×6×6 k-mesh, 12×12×12 k-mesh for the density of states): 19 s on 16 vCPUs (Intel Xeon).", "The learned potential PET-OMat, first guess at the structure, which DFT may not use (6 atoms): 6 s on 4 vCPUs (Intel Xeon).", "r²SCAN single point, 14 runs: from 5 s (6 atoms, 9×9×9 k-mesh, light settings) to 18 s (6 atoms, 12×12×12 k-mesh, spin-polarised) on 4 vCPUs (Intel Xeon), summing to 2.7 min.", "r²SCAN single point, 5 runs: from 14 s (12 atoms, 768 k-points, spin-polarised) to 7.6 min (60 atoms, 144 k-points, spin-polarised) on 16 vCPUs (Intel Xeon), summing to 9.1 min.", "r²SCAN relaxation, 5 runs (spin-polarised): from 7 s (6 atoms, 9×9×9 k-mesh, 6 steps) to 8.4 min (60 atoms, 72 k-points, 7 steps) on 16 vCPUs (Intel Xeon), summing to 9.3 min.", "r²SCAN relaxation, 2 runs (6 atoms, spin-polarised): 8 s (256 k-points, 2 steps) and 12 s (7×7×7 k-mesh, 6 steps) on 4 vCPUs (Intel Xeon).", "r²SCAN single point with band energies (6 atoms, 12×12×12 k-mesh, bands at 349 k-points, spin-polarised): 8 s on 16 vCPUs (Intel Xeon).", "The learned potential PET-OMat, relaxations of the shaken end members, with the choice of their supercell (60 atoms): 23 s on 4 vCPUs (AMD EPYC).", "icet and the learned potential PET-OMat, search for a special quasirandom structure, and its relaxation to start DFT from (60 atoms): 57 s on 4 vCPUs (AMD EPYC).", "Together these used 5.5 vCPU-hours.", "Of these, the runs added for a random alloy's supercell (methods run: r²SCAN, a learned potential) used 5.4 vCPU-hours.", "A calculation may also rest on runs that weren't added for it.", "Its runs, timed or not, include those on its pure end members."]}}